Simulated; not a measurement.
{"material": "amorphous Si₈₀Zr₂₀ oxide", "nominal_atomic_percent": {"O": 66.67, "Si": 26.67, "Zr": 6.67}, "how_its_cells_were_made": "The learned potential PET-MAD-S 1.6 cooled 6 melts of about 102 atoms (starting temperature 4100 to 4500 K) at 90 to 99 K/ps, with its pressure corrected to DFT's, to 45% of their starting temperature, and then to 300 K in a few ps. VASP, in r²SCAN+rVV10 without spin, then relaxed each glass's atoms and volume at 0 K. Springs kept the hot anions from pairing. So fast a quench leaves more disorder than a real glass has, and the composition may really crystallise or unmix.", "cells": 6, "density": {"method": "The volume that VASP's r²SCAN+rVV10 gave after the learned potential's quench.", "known_error": "It was 4% from the measured density (root mean square) in 45 oxide glasses and dense films.", "caution": "Some of these results are doubtful; see the notes after them.", "g_per_cm3": 2.7, "notes_on_the_results": {"caution": ["In cell 4, 10% of the volume lies over 2.2 Å from any atom, where another cell of this glass has 3%. Such holes can put the density, the conductivity and the dielectric constants far under a dense film's."]}}, "thermal_conductivity": {"method": "Calculated by the harmonic theory of Allen and Feldman, in r²SCAN+rVV10 without spin, by our plane-wave PAW DFT code. That relaxed each cell's atoms again at its volume, to 0.003 eV/Å, and found its force constants by perturbation theory, at 500 eV and Γ. They were interpolated to 4×4×4 wavevectors, with the long-ranged forces of the Born charges. A mode's diffusivity sums its couplings to the others by the heat flux, and we gave that sum's delta function a Gaussian's standard deviation of 1.4 meV, which is four spacings of the lower half of the modes. The modes have Bose–Einstein statistics, and the structure is frozen at every temperature. Anharmonicity, the long free paths of sound waves, any electrons' heat and a film's interfaces are left out.", "known_error": "It usually reads low, and it failed its check on films. For about 55 bulk oxide glasses at room temperature, it gave a median 0.8 of the measured value, and 0.65 to 1.1 for eight in ten. About a quarter of those were measured as diffusivities, which we multiplied by our own heat capacities. For 19 oxide and nitride films the median was 0.8 too, but that range was 0.5 to 1.6, and it predicted the changes between one laboratory's films no better than assuming none. In–Zn and In–Ga–Zn oxides read 0.45 to 0.75, and no oxide of Hf or Zr could be checked. Other temperatures are nearly unchecked, and the cold values can be much lower still, as Si₃N₄'s was at 100 K.", "numerical_tests": "In tests on three to fourteen oxide cells each, other k-points, a higher cutoff or HSE06 moved the value at 300 K by under 2%. Twice the atoms moved Al₂O₃'s by 2%, and SiO₂'s by −1 ± 8%. VASP's force constants, with our own sum, agreed within 3% in two cells.", "cautions": ["Some of these results are doubtful; see the notes after them."], "at_300_k_w_per_m_k": 0.777, "its_standard_error_over_the_cells": 0.01, "by_cell_at_300_k_w_per_m_k": {"1": 0.803, "2": 0.74, "3": 0.795, "4": 0.733, "5": 0.809, "6": 0.779}, "thermal_diffusivity_at_300_k_mm2_per_s": 0.449, "by_temperature_w_per_m_k": {"100 K": 0.424, "150 K": 0.563, "200 K": 0.657, "250 K": 0.725, "300 K": 0.777, "400 K": 0.849, "500 K": 0.896, "600 K": 0.926}, "notes_on_the_results": {"cautions": ["In cells 1, 4 and 5, some interpolated modes away from Γ are imaginary, and are left out."]}}, "minimum_thermal_conductivity": {"method": "Cahill and Pohl's formula, for comparison, with the speeds of sound from Voigt's averages of VASP's r²SCAN+rVV10 elastic constants. For those a learned potential proposed how the ions follow a strain.", "known_error": "For about 75 oxides and nitrides, the value at 300 K was a median 1.0 times the measured one, and 0.7 to 1.6 for eight in ten. Such cells' Young's moduli average about a fifth under the measured ones, so the speeds are probably a tenth low.", "longitudinal_and_transverse_speeds_km_per_s": [5.12, 2.97], "at_300_k_w_per_m_k": 0.91, "at_high_temperature_w_per_m_k": 1.0}, "thermodynamics": {"method": "Our harmonic sums over the same r²SCAN+rVV10 modes of our DFT code, at constant volume.", "known_error": "They weren't checked against measurements. They leave out anharmonicity, expansion, the glass transition and the configurational entropy.", "heat_capacity_j_per_g_k": {"100 K": 0.244, "150 K": 0.372, "200 K": 0.479, "250 K": 0.567, "300 K": 0.64, "400 K": 0.749, "500 K": 0.823, "600 K": 0.873}, "vibrational_entropy_at_300_k_j_per_k_and_mole_of_atoms": 15.6, "zero_point_energy_mev_per_atom": 97.0}, "vibrations": {"method": "Our sums over the same harmonic r²SCAN+rVV10 modes and Allen–Feldman diffusivities of our DFT code, with the cells pooled. A participation ratio is 1 where all atoms share a mode's energy equally.", "known_error": "They weren't checked against measurements. In four cells of various glasses, VASP's wavenumbers agreed within about 5 cm⁻¹ (root mean square). So small a cell describes the lowest band poorly, and overstates a localised mode's participation ratio.", "columns": ["per cent of the modes", "their mean diffusivity in mm²/s", "per cent of the conductivity at 300 K", "their mean participation ratio at Γ", "per cent of the infrared intensity at Γ, by the Born charges of every cell"], "by_wavenumber_per_cm": {"0 to 100": [7.5, 0.863, 23.0, 0.41, 0.2], "100 to 200": [12.8, 0.675, 29.6, 0.45, 0.7], "200 to 300": [12.5, 0.461, 18.3, 0.44, 2.1], "300 to 400": [12.9, 0.325, 12.0, 0.44, 5.3], "400 to 500": [11.6, 0.269, 7.7, 0.41, 10.4], "500 to 600": [6.8, 0.218, 3.1, 0.33, 4.7], "600 to 700": [5.1, 0.195, 1.7, 0.27, 5.2], "700 to 800": [5.9, 0.228, 1.8, 0.24, 4.4], "800 to 900": [4.7, 0.102, 0.5, 0.15, 5.8], "900 to 1000": [5.4, 0.133, 0.6, 0.15, 23.4], "1000 to 1100": [7.5, 0.214, 0.9, 0.21, 26.6], "1100 to 1200": [6.0, 0.275, 0.7, 0.18, 9.1], "1200 to 1300": [1.5, 0.178, 0.1, 0.07, 2.1]}}, "dielectric_response": {"method": "Perturbation theory in r²SCAN+rVV10 by our DFT code, on a shifted 2×2×2 mesh, with the ions' part from the harmonic modes at Γ. One soft mode can dominate that part in a cell, so these are medians over every cell.", "known_error": "These weren't themselves checked against measurements. In 356 oxide cells both constants were a median 2% above those of a method in VASP, whose static constant erred by about 25% against measured oxides. That one was 1.6 to 1.8 times too high for five of nine films with much La or Zr, and only 0.4 to 0.6 of the four highest measured constants, those of Nb₂O₅, SrTa₂O₆, LaLuO₃ and a bismuth borate.", "electronic_dielectric_constant": 2.49, "static_dielectric_constant": 5.45, "mean_born_charges_e": {"O": -1.77, "Si": 3.36, "Zr": 4.25}}, "run_times": ["r²SCAN+rVV10 relaxation, perturbation theory with a field and Allen–Feldman sums in our DFT code, 6 runs (99 to 102 atoms): 457 to 807 s each on 16 vCPUs (AMD EPYC)."]}